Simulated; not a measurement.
{"film": "amorphous InGaZnO₄ of low density (5.24 g/cm³)", "defect": "an oxygen vacancy", "method": "Plane-wave PAW DFT in VASP 6.6.1, with the potentials In_d, Ga_d_GW, Zn, O and H, at 450 eV, in a periodic amorphous cell of about 72 metal atoms, made self-consistent at the one k-point (¼, ¼, ¼). Each run begins with a rough one in PBEsol, which in a charged cell gives a BRMIX warning, as it starts from neutral atoms. Every run is a single point at a structure that r²SCAN relaxed in our DFT code, in a cell that a learned potential had quenched. A defect's structure is a minimum from a search about one site. It needn't be the lowest there, nor its charge the stable one. The cell has one defect for about 100 O, and a uniform background cancels any charge. Its O are matched to the perfect film's by the least movement, which also names any vacant site, and a distance from the defect is from the nearest of that site and its H. The O K edge is the absorption of X-rays by one O's 1s electron, in the dipole approximation, as the mean of three polarisations. The cell is made self-consistent, without spin, with a whole 1s electron or half of one taken from that O and from the cell, in the meta-GGA r²SCAN or LAK. With that density held, the empty levels are found at four special k-points. A line's energy is its level, plus the cost in total energy of the whole hole in the same functional, plus one constant for each method, which puts crystalline ZnO's highest peak at 537.6 eV, the median of seven published spectra, which span 1.1 eV. Lines are Gaussians, 1 eV wide at half height, and there are no vibrations or excitations of a second electron. Everything is for 528 to 548 eV. The edge is where the cross-section first reaches 0.25 Mb, the mean energy is weighted by it, and a peak is a maximum that stands out by 3% of the highest. An initial-state shift is the depth of r²SCAN's 1s level with no hole, less the mean in the perfect cell. For that, the levels of the half of the atoms that lie furthest from the defect are aligned with the perfect cell's. The O is the hydroxyl's, or at a vacancy the one within 4 Å whose level the vacancy changes most, up or down. It's compared with the O at the same site of the perfect film. A film's spectrum would be the mean over all its O. In, Ga and Zn count as bonded to O within 2.65, 2.35 and 2.5 Å, and to H within 2.45, 2.2 and 2.25, and H to O within 1.3.", "film's_making": "The film is modelled by 8 cubic, periodic and stoichiometric cells of 168 atoms, with no surface and no hydrogen of their own. A learned potential cooled each from a melt, at 10 K/ps from 1,900 to 700 K, in a swollen box that it then released, which left it less dense, with wider voids. r²SCAN relaxed the cells to zero pressure, though a cube keeps a shear stress of about 1 GPa, and aged them: it put a vacancy (neutral, and +2) or a proton at each O, or a hydride beside each metal atom, relaxed, undid that and relaxed again, and kept any form that was over 0.04 eV lower with no O–O or metal–metal bond. A wider search can still find lower ones. A sputtered or ALD film isn't made so, and its structure may differ.", "known_errors": "At three sites in r²SCAN with a whole hole, a 3×3×3 mesh in place of the four k-points changed the cross-section by 1% on average, and moved the edge and peaks by at most 0.1 eV, though a faint peak can come or go. No larger cell was tried, and no second code has repeated a spectrum.", "lab_check": "Six measured peaks of crystalline β-Ga₂O₃, In₂O₃ and Mg(OH)₂ were compared with our nearest ones. On the scale that we had fixed beforehand, from the highest peaks of ZnO and MgO, r²SCAN's with a whole hole were 1.0 eV off on average, or 30% of the peaks' spacing, which misses our bar of 15%. That matched different peaks of MgO, so after seeing the spectra we set the scale here on ZnO alone. On it the miss is 0.5 eV (15%) with a whole hole in either functional, which is no fresh test. Half a hole does as well on the oxides, but gives no separate first peak in the hydroxide. The heights weren't checked, and we found no measured spectrum of a film like these or of a defect.", "series": "O K edges: oxygen vacancies in amorphous InGaZnO₄ of low density (5.24 g/cm³)", "cell": {"name": "cell 1, site 128", "atoms_with_no_defect": "In24 Ga24 Zn24 O96", "side_Å": 13.43, "film's_density_g/cm³": 5.24}, "charge": "0", "metals_about_the_vacant_site_in_the_perfect_film": "GaZn2", "atoms_within_4_Å_of_the_defect_or_described_below,_by_their_numbers_in_this_cell,_xyz_in_Å": "the vacant site: 0.00 0.00 0.00; Zn 55: -0.21 0.02 -1.38; Zn 70: 0.43 -1.21 0.91; Ga 46: -0.44 1.36 0.77; O 83: 0.09 -1.80 -1.99; O 152: -1.39 2.33 -0.51; O 98: 1.10 2.29 1.21; O 131: -0.04 -0.96 2.88; O 126: -1.54 1.51 2.25; O 92: -0.20 -3.11 0.71; O 138: -1.00 0.85 -2.92; O 86: 2.29 -1.97 1.10; Zn 50: -1.03 -3.11 -1.15; O 129: 2.04 0.31 -2.81; Ga 27: 1.68 -1.56 -2.79; O 78: 3.59 0.60 0.61; Ga 42: 2.73 1.87 1.98; In 15: 3.62 0.20 -1.44; O 104: -2.78 -2.34 1.41", "O": "atom 83", "is": "the most changed O within 4 Å", "neighbours_(and_how_many_O_each_metal_has)": "Ga at 1.80 Å (4 O), Zn at 1.92 Å (4 O), Zn at 1.94 Å (2 O)", "from_the_defect_Å": 2.68, "in_the_perfect_film": "Ga at 1.79 Å (4 O), Zn at 1.91 Å (4 O), Zn at 1.96 Å (4 O)", "moved_from_there_Å": 0.26, "initial-state_shift_in_r²SCAN_eV": -0.14, "of_which_the_change_from_the_perfect_film_eV": 0.23, "absorption_in_the_perfect_film": {"cross-section_in_Mb_at_every_0.5_eV_from_528_eV": {"r²SCAN, whole hole": "0.00 0.00 0.00 0.00 0.00 0.01 0.04 0.12 0.23 0.34 0.47 0.72 0.97 1.05 0.96 0.92 1.04 1.10 0.99 0.79 0.61 0.57 0.57 0.55 0.56 0.53 0.46 0.39 0.34 0.32 0.32 0.35 0.34 0.31 0.31 0.32 0.31 0.31 0.34 0.37 0.41", "r²SCAN, half a hole": "0.00 0.00 0.00 0.00 0.01 0.02 0.05 0.11 0.19 0.27 0.38 0.53 0.75 0.90 0.85 0.90 1.13 1.27 1.30 1.09 0.91 0.83 0.76 0.79 0.79 0.72 0.61 0.51 0.45 0.42 0.42 0.43 0.39 0.37 0.37 0.35 0.35 0.36 0.38 0.42 0.46", "LAK, whole hole": "0.00 0.00 0.00 0.00 0.00 0.02 0.06 0.14 0.26 0.39 0.59 0.81 0.94 0.95 0.92 0.95 1.05 1.02 0.89 0.69 0.57 0.56 0.54 0.53 0.53 0.50 0.44 0.38 0.32 0.30 0.31 0.33 0.31 0.30 0.31 0.31 0.30 0.32 0.35 0.38 0.42"}, "peaks_in_eV_(and_Mb)": {"r²SCAN, whole hole": "534.4 (1.05), 536.4 (1.11), 543.7 (0.35)", "r²SCAN, half a hole": "534.6 (0.90), 536.8 (1.31)", "LAK, whole hole": "534.3 (0.96), 536.1 (1.06)"}, "edge_eV": {"r²SCAN, whole hole": 532.1, "r²SCAN, half a hole": 532.36, "LAK, whole hole": 531.97}, "mean_energy_eV": {"r²SCAN, whole hole": 538.43, "r²SCAN, half a hole": 538.88, "LAK, whole hole": 538.35}}, "absorption_with_the_defect": {"cross-section_in_Mb_at_every_0.5_eV_from_528_eV": {"r²SCAN, whole hole": "0.00 0.00 0.00 0.00 0.00 0.01 0.04 0.12 0.26 0.43 0.60 0.83 0.99 0.92 0.79 0.77 0.89 0.99 0.87 0.79 0.73 0.64 0.58 0.55 0.51 0.47 0.47 0.44 0.39 0.34 0.31 0.32 0.33 0.32 0.34 0.35 0.35 0.36 0.37 0.38 0.40", "r²SCAN, half a hole": "0.00 0.00 0.00 0.00 0.01 0.03 0.06 0.14 0.28 0.41 0.48 0.61 0.88 0.97 0.79 0.74 0.93 1.10 1.12 1.05 0.95 0.86 0.81 0.76 0.67 0.62 0.61 0.56 0.50 0.44 0.41 0.40 0.39 0.39 0.38 0.39 0.39 0.39 0.40 0.42 0.47", "LAK, whole hole": "0.00 0.00 0.00 0.00 0.00 0.01 0.05 0.14 0.30 0.48 0.68 0.88 0.97 0.86 0.78 0.79 0.87 0.88 0.78 0.74 0.68 0.61 0.57 0.54 0.49 0.45 0.45 0.43 0.37 0.31 0.30 0.32 0.30 0.31 0.33 0.34 0.35 0.36 0.37 0.38 0.41"}, "peaks_in_eV_(and_Mb)": {"r²SCAN, whole hole": "534.1 (0.99), 536.4 (0.99)", "r²SCAN, half a hole": "534.4 (0.97), 536.8 (1.13)", "LAK, whole hole": "533.9 (0.97), 536.3 (0.90)"}, "edge_eV": {"r²SCAN, whole hole": 531.97, "r²SCAN, half a hole": 531.89, "LAK, whole hole": 531.86}, "mean_energy_eV": {"r²SCAN, whole hole": 538.53, "r²SCAN, half a hole": 538.84, "LAK, whole hole": 538.44}}, "change_from_the_perfect_film_eV": {"edge": {"r²SCAN, whole hole": -0.13, "r²SCAN, half a hole": -0.47, "LAK, whole hole": -0.11}, "mean energy": {"r²SCAN, whole hole": 0.1, "r²SCAN, half a hole": -0.04, "LAK, whole hole": 0.1}}, "run_times": ["r²SCAN ground state, with core levels and field gradients, in VASP, 2 runs (167 to 168 atoms): 649 to 1,159 s each on 16 vCPUs (AMD EPYC).", "r²SCAN single point with a core hole, and its absorption at that density, in VASP, 2 runs (167 to 168 atoms): 2,130 to 2,901 s each on 16 vCPUs (AMD EPYC).", "r²SCAN single point with half a core hole, and its absorption at that density, in VASP, 2 runs (167 to 168 atoms): 1,935 to 2,067 s each on 16 vCPUs (Intel Xeon).", "LAK single point with a core hole, and its absorption at that density, in VASP, 2 runs (167 to 168 atoms): 2,241 to 3,490 s each on 16 vCPUs (AMD EPYC).", "LAK ground state, with core levels and field gradients, in VASP, 2 runs (167 to 168 atoms): 999 to 1,158 s each on 16 vCPUs (AMD EPYC)."]}